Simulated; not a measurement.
{"formula": "LaNiAuAl2", "space_group": "P4/nmm", "property": "electric field gradients and quadrupole couplings", "method": {"name": "r²SCAN", "program": "our DFT code", "known_error": "These runs use's own PAW data, which differ from the ground state's."}, "notes": ["The gradients are for atoms at rest. Vzz is the tensor's principal value of largest size. A coupling is the size of eQVzz/h, for the isotope's tabulated quadrupole moment Q (Stone, IAEA, INDC(NDS)-0833, 2021). A site's number counts its element's sites in the structure's order.", "Spin–orbit coupling is left out, which can move the gradients at and beside Au. In our tests it moved some heavy elements' by next to nothing, and Bi's in Bi₂Se₃ by over half.", "At La, Ni, Al1 and Al2, a coarser mesh of k-points may change the gradient by up to a quarter, or by 0.04 × 10²¹ V/m² where it is small."], "caution": "Some of these results are doubtful; see the notes after them.", "values": {"sites": {"La": {"Vzz_1e21_V_per_m2": 4.82, "asymmetry": 0.0, "isotope": "139La", "quadrupole_coupling_size_MHz": 24.0, "highest_NQR_line_MHz": 5.15}, "Ni": {"Vzz_1e21_V_per_m2": 1.86, "asymmetry": 0.0, "isotope": "61Ni", "quadrupole_coupling_size_MHz": 7.3, "highest_NQR_line_MHz": 3.65}, "Au": {"Vzz_1e21_V_per_m2": 5.21, "asymmetry": 0.0, "Vzz_axis": "along c (towards a neighbouring Al)", "isotope": "197Au", "quadrupole_coupling_size_MHz": 69.0, "highest_NQR_line_MHz": 34.5}, "Al1": {"Vzz_1e21_V_per_m2": -0.75, "asymmetry": 0.0, "isotope": "27Al", "quadrupole_coupling_size_MHz": 2.67, "highest_NQR_line_MHz": 0.802}, "Al2": {"Vzz_1e21_V_per_m2": 0.4, "asymmetry": 0.0, "isotope": "27Al", "quadrupole_coupling_size_MHz": 1.43, "highest_NQR_line_MHz": 0.429}}}, "structure": {"origin_choice": 2, "cell": {"a": 4.35, "c": 10.197}, "sites": [["La", "2c", 0.25, 0.25, 0.2338], ["Ni", "2a", 0.75, 0.25, 0], ["Au", "2c", 0.25, 0.25, 0.6407], ["Al", "2b", 0.75, 0.25, 0.5], ["Al", "2c", 0.25, 0.25, 0.8969]], "relaxed_in": "r²SCAN", "starting_structure": "a calculated one from the Open Quantum Materials Database"}, "ground_state": {"method": "r²SCAN", "program": "our DFT code", "energy_above_hull_meV_per_atom": 76, "magnetic_order": "none"}, "notes_on_the_results": {"notes": ["At Au, a coarser mesh of k-points changes the gradient by 7%.", "By Löwdin's projections in our DFT code, Au's d orbitals hold 9.52 electrons, and dxy + dx²−y² − (dxz + dyz)/2 − dz² is −0.01, with z along the axis of Vzz. These counts move charge from anions to cations, so they compare only between sites with like neighbours, and to about 0.03 electron. A positive imbalance makes Vzz more positive, but uneven p orbitals, which aren't counted, often outweigh it.", "The gradient at Au is less sure than the known error says. Those of linear gold(I) were 11 to 38% too small, and those of square-planar gold(III) up to 1.9 mm/s off, most of all where the measured one is near zero.", "The gradient at Ni is less sure than the known error says. In our repeats of gradients over 0.3 × 10²¹ V/m² that passed our other checks, our DFT code's and VASP's sizes differed by over a quarter at 17 of 48 sites of Ni, against 4% of the sites of most other elements."]}, "run_times": {"this_property": ["Our DFT code, r²SCAN single point with electric field gradients (10 atoms, 2,048 k-points): 43 s on 4 vCPUs (Intel Xeon).", "Our DFT code, r²SCAN single point with electric field gradients on a coarser k-mesh as a check (10 atoms, 968 k-points): 26 s on 4 vCPUs (Intel Xeon).", "Our DFT code, r²SCAN single point (10 atoms, 486 k-points): 32 s on 4 vCPUs (AMD EPYC).", "Together these used 6.7 vCPU-minutes."]}}